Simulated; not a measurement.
{"formula": "Tl2Mn3Cl8", "space_group": "C2/m", "property": "magnetic ordering temperature, exchange couplings and magnons", "method": {"name": "r²SCAN+U+rVV10 (U = 1.7 eV on Mn) fit to collinear orders' energies, with a classical Monte Carlo", "program": "The DFT code and UppASD 6.0.2", "known_error": "On oxides and fluorides with a U it was mostly too low, and came within a quarter of the measured ordering temperature for 7 of 9 in our first test but only 1 of 11 in a second, where it gave 0.1 to 2 times the measured one, and it was far too high for a ferromagnetic iodide."}, "notes": ["The couplings are from the energies of collinear orders, with the relaxed crystal held. 19 runs were made, in cells of up to 26 atoms. The k-meshes have 18 to 30 points.", "The Curie–Weiss temperature is much rougher than an ordering temperature, and can have the wrong sign where couplings compete.", "With the same couplings, quantum spins S would have mean-field and Curie–Weiss temperatures (S + 1)/S times as large as these classical ones.", "With a U the couplings and magnons may still be too strong. Classical spins order too low, which can hide that in the temperature.", "An element's sites are numbered as they come in the structure.", "The values leave out spin–orbit coupling.", "The remaining notes are on the crystal's structure and ground state.", "In our tests on five chlorides and bromides, the gap in r²SCAN with a U was up to 1.5 eV too narrow.", "With spin–orbit coupling a gap in r²SCAN+U+rVV10 is usually too narrow, so it needn't be nearer the real one than the gap without.", "r²SCAN+U+rVV10 can choose the wrong magnetic order, or give one to a crystal that really has none."], "caution": "Some of these results are doubtful; see the notes after them.", "values": {"neel_temperature_K": null}, "structure": {"cell": {"a": 15.258, "b": 7.496, "c": 6.521, "beta": 107.13}, "sites": [["Tl", "4i", 0.2649, 0, 0.8342], ["Mn", "2a", 0, 0, 0], ["Mn", "4h", 0, 0.2605, 0.5], ["Cl", "4i", 0.0962, 0, 0.3976], ["Cl", "4i", 0.394, 0, 0.5497], ["Cl", "8j", 0.0938, 0.2355, 0.8888]], "relaxed_in": "r²SCAN+U+rVV10 (U = 1.7 eV on Mn)", "starting_structure": "a calculated one from the Alexandria database"}, "ground_state": {"method": "r²SCAN+U+rVV10", "program": "dft", "energy_above_hull_meV_per_atom": 40, "magnetic_order": "antiferromagnetic"}, "notes_on_the_results": {"notes": ["The fit is too poor for any of the figures below to be given as a value. Such a misfit comes from couplings of more than two spins, from orbitals that are filled differently in different orders, or from longer couplings than could be fitted.", "They are fitted to E = −Σ J e·e over pairs of unit vectors, so a positive J favours parallel spins. There are 8 couplings, out to 7.6 Å, which take in those of longer bonds. Of the couplings, 5 are too small to tell from none, and taken as none. The fit has no separate term for 2 bonds within that reach, the shortest at 7.50 Å, so their couplings are either missing or taken in by others. The fit misses the energies by 0.24 meV per spin, where those energies span 3.8 meV per spin. The spins are Mn1 5.0 and Mn2 5.0 μB, by the orders' net moments.", "The chief couplings in meV, each with the first atom's number of such neighbours and how their spins lie: Mn2–Mn2 −1.14 (1 at 3.59 Å, opposed), +0.60 (1 at 3.91 Å, parallel); Mn1–Mn2 +1.02 (4 at 3.80 Å, parallel).", "All of one atom's couplings add up to: Mn1 +4.06, Mn2 +3.77 meV. In such a sum each counts as positive where it favours this order. In the model, parallel spins lie 0.76 meV per spin above this order, with the structure held.", "In the model this order is stable against every small turn, so no spiral, canting or other order lies lower.", "In a classical Monte Carlo (UppASD) it orders at 5.5 K, against 15 K in mean field. In one direction its order has next to no stiffness, since its layers or chains are hardly coupled or since couplings cancel, and a lone layer or chain of such spins never quite orders. So the Monte Carlo's figure is only an estimate: the temperature at which the order spreads across the finite sample that was simulated, or across one of its layers. Whether and where the real crystal orders would depend on its anisotropy and on quantum fluctuations, which are left out. The Curie–Weiss temperature is +9.1 K for these classical spins.", "Magnons, by UppASD's linear spin-wave theory without anisotropy: their band is 2.6 meV wide, and long waves travel at 0.27 km/s in the fastest direction. The long waves' speed in the slowest direction couldn't be settled."]}, "run_times": {"this_property": ["r²SCAN+U+rVV10 single point, 17 runs (26 atoms, 18 k-points, spin-polarised): 7 to 33 s each on 16 vCPUs, summing to 4.5 min.", "r²SCAN+U+rVV10 single point, 2 runs (13 atoms, 30 k-points, spin-polarised): 17 to 18 s each on 4 vCPUs (Intel Xeon).", "UppASD, classical Heisenberg Monte Carlo temperature scan with the model's ground state and spin waves (6 spins and 12 couplings per cell, supercells of some thousands of spins): 29 s on 16 vCPUs (AMD EPYC).", "Together these used 82 vCPU-minutes."]}}